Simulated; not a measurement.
{"material": "Ir₂Si on GaAs(110)", "family": "metallic compounds on III–V and II–VI semiconductors", "design": {"semiconductor": "GaAs", "face": "(110)", "contact": "Ir2Si"}, "name": "Ir₂Si on GaAs(110)", "semiconductor": "GaAs", "semiconductor_face": "(110)", "contact": "Ir2Si", "contact_structure": "Co₂Si type", "contact_space_group": "Pnma", "spin": "none, so any magnetic order is left out", "terminating_element": null, "segregated_element": null, "method": "Periodic cells of alternating semiconductor and contact, each with two interfaces and its own orientation of the contact, which takes the strain. The learned potential PET-MAD chose each cell's endings and arrangement. Our DFT code then relaxed all but the semiconductor's middle in r²SCAN (PAW, 480 eV). A barrier joins r²SCAN's Fermi level to the bulk's HSE06 band edges through the electrostatic potential in that middle, with spin–orbit coupling in the valence edge. It and the interface energy are means of the cell's two interfaces. The interface energy is against the bulk semiconductor and the strained contact, whose strain energy is the learned potential's, at the chemical potentials given, which are in the middle of any range that is left free, and against the pure element for any added atoms. That with no reservoir has each cell at the potentials that favour it least, of those that the two crystals allow. A relaxation has settled once its forces are under 0.12 eV/Å and the next step promises under 0.03 eV, or once they are under 0.35 eV/Å and two steps have gained under 0.03 eV.", "check_against_measurements": {"summary": "This method failed its comparison with measurements on such contacts. Against 47 published barriers of cleanly laid contacts on III–V crystals, nearly all pure metals and two on an antimony-covered face, it was 0.30 eV off (root mean square), and 0.19 eV too low on average. The difference between two contacts on one crystal was 0.22 eV off, which is worse than the 0.17 eV of predicting none, though the difference between two semiconductors under one metal did beat that. These compounds, the ordered alloys and interface energies are unchecked. So these values are this method's, and aren't known to be a real contact's.", "properties": {}}, "notes": ["with one cell, the barrier is that of the arrangement found, and another search could give a different one", "arsenic's chemical potential is against its layers as r²SCAN relaxed them, which lie much further apart than in grey arsenic", "every interface is clean and at 0 K; the search lets the outer 3 to 4 Å of each crystal mix, which for a reactive metal can take up most or all of the contact, as that may be only 11 Å thick", "the search is short and can miss the lowest arrangement, and the barriers have no image lowering or band bending", "the k-mesh is shifted to leave out the zone's centre, so states at a band's very edge aren't sampled; a negative barrier means that the Fermi level lies in the band, and its size is rough", "VASP supplied the band edges' small steps from the k-mesh to the true extrema, and the spin–orbit shift"], "electron_barrier_eV": 0.76, "hole_barrier_eV": 0.47, "hse06_band_gap_eV": 1.23, "interface_energy_J_per_m2": 1.23, "interface_energy_with_no_reservoir_J_per_m2": 1.31, "values_are": "means over the cells", "cells_without_a_result": 0, "barrier_standard_error_eV": 0.17, "barrier_standard_error_is": "from the difference between a cell's two interfaces", "chemical_potentials_against_the_elements_eV": {"Ga": -0.45, "As": -0.45, "Ir": -0.37, "Si": -0.74}, "cells": [{"contact_face": "(100)", "contact_strains_percent": [4.6, -5.1], "area_angstrom2": 90.9, "formula": "As52Ga53Ir71Si36", "electron_barrier_eV": 0.76, "hole_barrier_eV": 0.47, "interface_energy_J_per_m2": 1.23, "rough_electron_barriers_at_the_semiconductors_upper_and_lower_faces_from_the_field_in_its_middle_eV": [0.92, 0.59], "k_mesh": [4, 2, 1], "largest_force_eV_per_angstrom": 0.041, "relaxation_settled": true, "thickest_mixed_layer_angstrom": 0.3, "contact_atoms": 107, "contact_atoms_over_3.6_angstrom_from_the_semiconductors": 77, "structure_from_the_learned_potential": {"lattice_angstrom": [[8.019, 0.0, 0.0], [0.0, 11.341, 0.0], [1.938, -0.728, 42.475]], "species": ["Si", "Si", "Si", "Si", "Si", "Si", "Ir", "Ir", "Ir", "Ir", "Ir", "Ir", "Ir", "Ir", "Ir", "Si", "Si", "Ir", "Ir", "Ir", "Si", "Si", "Si", "Si", "Ir", "Ir", "Ir", "Ga", "Ga", "Ga", "As", "As", "As", "As", "Ga", "As", "As", "As", "Ga", "Ga", "As", "Ga", "Ga", "Ga", "Ga", "Ga", "Ga", "As", "As", "As", "As", "Ga", "As", "Ga", "As", "Ga", "As", "Ga", "As", "Ga", "As", "Ga", "As", "Ga", "As", "Ga", "As", "Ga", "As", "Ga", "As", "Ga", "As", "Ga", "As", "Ga", "As", "Ga", "As", "Ga", "As", "Ga", "As", "Ga", "As", "Ga", "As", "Ga", "As", "Ga", "As", "Ga", "As", "Ga", "As", "Ga", "As", "Ga", "As", "Ga", "As", "Ga", "As", "Ga", "As", "Ga", "As", "As", "As", "As", "As", "Ga", "Ga", "Ga", "Ga", "Ga", "Ga", "Ga", "As", "As", "As", "As", "Ga", "As", "As", "As", "Ga", "Ga", "Ga", "Ga", "Ir", "Ga", "As", "Ir", "Ir", "Ir", "Ir", "Ir", "Ir", "Ir", "Si", "Si", "Si", "Si", "Si", "Si", "Ir", "Ir", "Ir", "Ir", "Ir", "Ir", "Ir", "Ir", "Ir", "Ir", "Ir", "Ir", "Si", "Si", "Si", "Si", "Si", "Si", "Ir", "Ir", "Ir", "Ir", "Ir", "Ir", "Ir", "Ir", "Ir", "Ir", "Ir", "Ir", "Si", "Si", "Si", "Si", "Si", "Si", "Ir", "Ir", "Ir", "Ir", "Ir", "Ir", "Ir", "Ir", "Ir", "Ir", "Ir", "Ir", "Si", "Si", "Si", "Si", "Si", "Si", "Ir", "Ir", "Ir", "Ir", "Ir", "Ir", "Ir", "Ir", "Ir", "Ir", "Ir", "Ir"], "cartesian_positions_angstrom": [[7.03, 1.502, -17.002], [6.993, 5.331, -16.969], [7.01, 9.064, -16.895], [3.015, 7.206, -16.7], [3.32, 3.389, -16.583], [3.182, 10.977, -16.57], [0.352, 3.423, -16.578], [0.406, 7.185, -16.48], [0.378, 10.954, -16.467], [5.708, 3.427, -15.617], [5.713, 10.913, -15.56], [2.174, 1.569, -15.655], [5.684, 7.209, -15.494], [2.241, 5.246, -15.582], [2.203, 9.091, -15.445], [4.589, 5.285, -14.76], [4.504, 9.109, -14.585], [7.615, 1.517, -14.496], [7.696, 5.273, -14.513], [7.605, 8.984, -14.37], [5.141, 1.523, -14.3], [1.047, 3.385, -14.157], [1.04, 7.131, -14.062], [0.976, 11.006, -13.972], [3.418, 11.217, -13.921], [3.448, 3.279, -13.883], [3.4, 7.124, -13.77], [2.597, 1.626, -12.337], [6.841, 2.34, -12.308], [6.102, 8.576, -12.288], [4.21, 5.083, -12.286], [6.824, 4.793, -12.282], [0.36, 9.72, -11.989], [4.119, 10.002, -11.895], [2.382, 8.29, -11.811], [6.086, 1.41, -10.11], [5.938, 7.283, -10.074], [2.01, 1.32, -10.011], [7.786, 5.719, -10.106], [8.009, 11.254, -10.031], [1.909, 6.949, -9.886], [4.005, 5.757, -9.906], [4.08, 11.336, -9.88], [6.085, 2.798, -8.05], [2.005, 2.872, -8.054], [1.975, 8.487, -7.993], [6.012, 8.534, -7.991], [8.005, 4.282, -8.092], [4.07, 4.205, -8.033], [-0.001, 9.909, -7.996], [4.001, 9.894, -7.949], [0.0, 0.0, -6.015], [6.015, 7.088, -6.015], [0.0, 5.671, -6.015], [6.015, 1.418, -6.015], [4.01, 0.0, -6.015], [2.005, 7.088, -6.015], [4.01, 5.671, -6.015], [2.005, 1.418, -6.015], [2.005, 2.835, -4.01], [0.0, 9.924, -4.01], [2.005, 8.506, -4.01], [0.0, 4.253, -4.01], [6.015, 2.835, -4.01], [4.01, 9.924, -4.01], [6.015, 8.506, -4.01], [4.01, 4.253, -4.01], [4.01, 5.671, -2.005], [2.005, 1.418, -2.005], [4.01, 11.341, -2.005], [2.005, 7.088, -2.005], [8.019, 5.671, -2.005], [6.015, 1.418, -2.005], [8.019, 11.341, -2.005], [6.015, 7.088, -2.005], [6.015, 8.506, 0.0], [4.01, 4.253, 0.0], [6.015, 2.835, 0.0], [4.01, 9.924, 0.0], [2.005, 8.506, 0.0], [0.0, 4.253, 0.0], [2.005, 2.835, 0.0], [0.0, 9.924, 0.0], [0.0, 0.0, 2.005], [6.015, 7.088, 2.005], [0.0, 5.671, 2.005], [6.015, 1.418, 2.005], [4.01, 0.0, 2.005], [2.005, 7.088, 2.005], [4.01, 5.671, 2.005], [2.005, 1.418, 2.005], [2.005, 2.835, 4.01], [0.0, 9.924, 4.01], [2.005, 8.506, 4.01], [0.0, 4.253, 4.01], [6.015, 2.835, 4.01], [4.01, 9.924, 4.01], [6.015, 8.506, 4.01], [4.01, 4.253, 4.01], [4.01, 5.671, 6.015], [2.005, 1.418, 6.015], [4.01, 0.0, 6.015], [2.005, 7.088, 6.015], [0.0, 5.671, 6.015], [6.015, 1.418, 6.015], [0.0, 0.0, 6.015], [6.015, 7.088, 6.015], [7.999, 4.193, 7.956], [4.029, 4.243, 7.983], [3.986, 9.872, 7.965], [0.004, 10.009, 8.14], [2.032, 2.872, 7.964], [1.932, 8.526, 7.996], [6.041, 8.563, 8.03], [6.01, 2.768, 8.098], [7.922, 5.71, 9.826], [4.05, 11.333, 9.889], [3.938, 5.695, 9.938], [1.89, 7.133, 9.989], [2.128, 1.527, 9.956], [5.926, 7.103, 10.036], [6.1, 1.302, 10.136], [0.252, 11.348, 10.33], [3.86, 4.379, 12.018], [7.707, 4.588, 12.048], [3.598, 10.25, 12.126], [1.372, 8.39, 12.168], [2.233, 2.338, 12.315], [5.687, 1.998, 12.48], [5.767, 7.242, 12.513], [1.226, 10.892, 12.624], [2.519, 6.144, 12.945], [6.871, 10.278, 12.986], [0.04, 6.481, 13.588], [0.049, 2.729, 13.57], [5.794, 4.569, 13.558], [3.665, 8.294, 13.692], [3.636, 0.766, 13.732], [6.324, 0.742, 14.693], [6.391, 8.469, 14.724], [0.852, 0.732, 14.754], [0.919, 4.568, 14.829], [0.824, 8.382, 14.916], [4.728, 10.234, 14.881], [4.756, 2.714, 14.82], [4.9, 6.446, 14.888], [2.221, 10.206, 15.312], [2.292, 2.648, 15.358], [2.306, 6.472, 15.424], [7.558, 6.473, 16.293], [7.58, 2.626, 16.283], [4.33, 4.566, 16.234], [7.65, 10.273, 16.407], [4.154, 8.354, 16.38], [4.142, 0.778, 16.405], [1.435, 8.401, 17.36], [1.452, 0.751, 17.336], [1.293, 4.569, 17.26], [6.587, 8.36, 17.342], [6.546, 0.789, 17.33], [6.658, 4.55, 17.335], [2.813, 6.439, 17.77], [2.873, 10.244, 17.744], [2.827, 2.706, 17.694], [5.31, 6.446, 18.01], [5.293, 10.235, 18.056], [5.307, 2.696, 18.015], [0.262, 6.475, 18.921], [0.279, 10.256, 18.986], [0.264, 2.659, 18.914], [3.601, 8.329, 19.102], [3.592, 0.82, 19.11], [3.527, 4.557, 19.016], [6.41, 8.355, 19.787], [6.408, 0.786, 19.779], [6.432, 4.574, 19.772], [1.125, 8.35, 20.065], [1.143, 0.802, 20.06], [1.064, 4.566, 20.058], [5.047, 6.461, 20.459], [5.05, 10.243, 20.494], [5.045, 2.679, 20.45], [2.489, 6.442, 20.736], [2.517, 10.247, 20.759], [2.482, 2.698, 20.761], [7.451, 6.473, 21.497], [7.43, 10.24, 21.516], [7.447, 2.671, 21.477], [4.293, 8.35, 21.756], [4.315, 0.799, 21.759], [4.308, 4.56, 21.714], [1.253, 8.35, 22.454], [1.22, 0.779, 22.46], [1.223, 4.583, 22.459], [6.713, 8.353, 22.785], [6.696, 0.789, 22.775], [6.7, 4.569, 22.722], [2.625, 6.473, 23.136], [2.619, 10.225, 23.153], [2.594, 2.685, 23.151], [5.323, 6.458, 23.419], [5.321, 10.233, 23.493], [5.348, 2.689, 23.484], [0.204, 6.488, 24.156], [0.196, 10.2, 24.153], [0.157, 2.693, 24.116], [3.443, 8.351, 24.331], [3.404, 0.784, 24.274], [3.429, 4.579, 24.277], [6.423, 8.321, 25.271], [6.514, 0.752, 25.227], [6.468, 4.639, 25.211]]}, "structure_relaxed_in_r2scan": {"lattice_angstrom": [[8.019, 0.0, 0.0], [0.0, 11.341, 0.0], [1.974, -0.74, 42.51]], "species": ["Si", "Si", "Si", "Si", "Si", "Si", "Ir", "Ir", "Ir", "Ir", "Ir", "Ir", "Ir", "Ir", "Ir", "Si", "Si", "Ir", "Ir", "Ir", "Si", "Si", "Si", "Si", "Ir", "Ir", "Ir", "Ga", "Ga", "Ga", "As", "As", "As", "As", "Ga", "As", "As", "As", "Ga", "Ga", "As", "Ga", "Ga", "Ga", "Ga", "Ga", "Ga", "As", "As", "As", "As", "Ga", "As", "Ga", "As", "Ga", "As", "Ga", "As", "Ga", "As", "Ga", "As", "Ga", "As", "Ga", "As", "Ga", "As", "Ga", "As", "Ga", "As", "Ga", "As", "Ga", "As", "Ga", "As", "Ga", "As", "Ga", "As", "Ga", "As", "Ga", "As", "Ga", "As", "Ga", "As", "Ga", "As", "Ga", "As", "Ga", "As", "Ga", "As", "Ga", "As", "Ga", "As", "Ga", "As", "Ga", "As", "As", "As", "As", "As", "Ga", "Ga", "Ga", "Ga", "Ga", "Ga", "Ga", "As", "As", "As", "As", "Ga", "As", "As", "As", "Ga", "Ga", "Ga", "Ga", "Ir", "Ga", "As", "Ir", "Ir", "Ir", "Ir", "Ir", "Ir", "Ir", "Si", "Si", "Si", "Si", "Si", "Si", "Ir", "Ir", "Ir", "Ir", "Ir", "Ir", "Ir", "Ir", "Ir", "Ir", "Ir", "Ir", "Si", "Si", "Si", "Si", "Si", "Si", "Ir", "Ir", "Ir", "Ir", "Ir", "Ir", "Ir", "Ir", "Ir", "Ir", "Ir", "Ir", "Si", "Si", "Si", "Si", "Si", "Si", "Ir", "Ir", "Ir", "Ir", "Ir", "Ir", "Ir", "Ir", "Ir", "Ir", "Ir", "Ir", "Si", "Si", "Si", "Si", "Si", "Si", "Ir", "Ir", "Ir", "Ir", "Ir", "Ir", "Ir", "Ir", "Ir", "Ir", "Ir", "Ir"], "cartesian_positions_angstrom": [[7.032, 1.495, -17.015], [7.007, 5.339, -16.994], [7.006, 9.076, -16.92], [2.945, 7.215, -16.796], [3.313, 3.398, -16.63], [3.124, 10.981, -16.628], [0.342, 3.423, -16.559], [0.39, 7.195, -16.493], [0.391, 10.948, -16.453], [5.715, 3.423, -15.654], [5.698, 10.926, -15.607], [2.191, 1.591, -15.674], [5.694, 7.228, -15.549], [2.251, 5.259, -15.596], [2.22, 9.076, -15.445], [4.614, 5.305, -14.792], [4.524, 9.1, -14.639], [7.625, 1.532, -14.474], [7.712, 5.313, -14.5], [7.576, 8.95, -14.372], [5.134, 1.52, -14.351], [1.062, 3.407, -14.179], [1.099, 7.147, -14.102], [0.967, 11.001, -13.973], [3.423, 11.208, -13.93], [3.482, 3.318, -13.899], [3.451, 7.125, -13.745], [2.595, 1.654, -12.375], [6.812, 2.349, -12.305], [6.123, 8.61, -12.242], [4.231, 5.088, -12.261], [6.845, 4.79, -12.263], [0.36, 9.716, -11.978], [4.09, 9.982, -11.893], [2.361, 8.248, -11.797], [6.081, 1.404, -10.104], [5.939, 7.282, -10.052], [2.014, 1.359, -10.028], [7.78, 5.701, -10.102], [8.022, 11.262, -10.035], [1.906, 6.932, -9.865], [4.012, 5.741, -9.886], [4.065, 11.343, -9.889], [6.08, 2.793, -8.046], [2.0, 2.875, -8.041], [1.969, 8.488, -7.991], [6.009, 8.546, -7.985], [8.0, 4.279, -8.076], [4.066, 4.199, -8.014], [0.001, 9.919, -7.998], [3.99, 9.899, -7.954], [0.0, 0.0, -6.015], [6.015, 7.088, -6.015], [0.0, 5.671, -6.015], [6.015, 1.418, -6.015], [4.01, 0.0, -6.015], [2.005, 7.088, -6.015], [4.01, 5.671, -6.015], [2.005, 1.418, -6.015], [2.005, 2.835, -4.01], [0.0, 9.924, -4.01], [2.005, 8.506, -4.01], [0.0, 4.253, -4.01], [6.015, 2.835, -4.01], [4.01, 9.924, -4.01], [6.015, 8.506, -4.01], [4.01, 4.253, -4.01], [4.01, 5.671, -2.005], [2.005, 1.418, -2.005], [4.01, 11.341, -2.005], [2.005, 7.088, -2.005], [8.019, 5.671, -2.005], [6.015, 1.418, -2.005], [8.019, 11.341, -2.005], [6.015, 7.088, -2.005], [6.015, 8.506, 0.0], [4.01, 4.253, 0.0], [6.015, 2.835, 0.0], [4.01, 9.924, 0.0], [2.005, 8.506, 0.0], [0.0, 4.253, 0.0], [2.005, 2.835, 0.0], [0.0, 9.924, 0.0], [0.0, 0.0, 2.005], [6.015, 7.088, 2.005], [0.0, 5.671, 2.005], [6.015, 1.418, 2.005], [4.01, 0.0, 2.005], [2.005, 7.088, 2.005], [4.01, 5.671, 2.005], [2.005, 1.418, 2.005], [2.005, 2.835, 4.01], [0.0, 9.924, 4.01], [2.005, 8.506, 4.01], [0.0, 4.253, 4.01], [6.015, 2.835, 4.01], [4.01, 9.924, 4.01], [6.015, 8.506, 4.01], [4.01, 4.253, 4.01], [4.01, 5.671, 6.015], [2.005, 1.418, 6.015], [4.01, 0.0, 6.015], [2.005, 7.088, 6.015], [0.0, 5.671, 6.015], [6.015, 1.418, 6.015], [0.0, 0.0, 6.015], [6.015, 7.088, 6.015], [7.988, 4.197, 7.958], [4.027, 4.252, 7.976], [3.988, 9.878, 7.969], [0.001, 10.02, 8.14], [2.028, 2.886, 7.956], [1.931, 8.536, 7.984], [6.044, 8.566, 8.026], [5.999, 2.77, 8.095], [7.904, 5.707, 9.832], [4.036, 11.336, 9.894], [3.922, 5.693, 9.931], [1.868, 7.14, 9.978], [2.132, 1.546, 9.939], [5.906, 7.107, 10.041], [6.086, 1.318, 10.149], [0.252, 11.381, 10.318], [3.842, 4.388, 12.016], [7.731, 4.58, 12.056], [3.535, 10.239, 12.114], [1.37, 8.38, 12.18], [2.26, 2.364, 12.288], [5.694, 2.021, 12.503], [5.789, 7.258, 12.512], [1.181, 10.906, 12.621], [2.521, 6.15, 12.925], [6.844, 10.253, 12.866], [0.054, 6.483, 13.589], [0.09, 2.726, 13.596], [5.795, 4.542, 13.573], [3.672, 8.272, 13.691], [3.595, 0.763, 13.727], [6.33, 0.675, 14.634], [6.391, 8.506, 14.69], [0.904, 0.737, 14.782], [0.908, 4.571, 14.845], [0.798, 8.359, 14.965], [4.685, 10.229, 14.894], [4.748, 2.691, 14.822], [4.907, 6.445, 14.891], [2.21, 10.178, 15.362], [2.327, 2.678, 15.36], [2.35, 6.454, 15.412], [7.464, 6.444, 16.246], [7.522, 2.593, 16.26], [4.415, 4.566, 16.25], [7.639, 10.276, 16.405], [4.206, 8.344, 16.399], [4.182, 0.788, 16.396], [1.4, 8.352, 17.352], [1.442, 0.785, 17.322], [1.268, 4.574, 17.233], [6.638, 8.353, 17.381], [6.557, 0.773, 17.366], [6.742, 4.533, 17.448], [2.828, 6.418, 17.743], [2.828, 10.23, 17.75], [2.829, 2.722, 17.674], [5.313, 6.441, 18.069], [5.266, 10.226, 18.049], [5.311, 2.69, 18.049], [0.223, 6.461, 18.913], [0.296, 10.258, 18.978], [0.244, 2.657, 18.909], [3.558, 8.321, 19.093], [3.566, 0.818, 19.092], [3.488, 4.549, 19.022], [6.429, 8.372, 19.809], [6.421, 0.764, 19.799], [6.452, 4.56, 19.834], [1.113, 8.334, 20.056], [1.137, 0.809, 20.068], [1.076, 4.56, 20.046], [5.042, 6.463, 20.471], [5.035, 10.241, 20.473], [5.037, 2.667, 20.452], [2.483, 6.435, 20.749], [2.518, 10.244, 20.748], [2.486, 2.689, 20.771], [7.46, 6.477, 21.513], [7.447, 10.237, 21.542], [7.459, 2.649, 21.501], [4.276, 8.354, 21.748], [4.305, 0.793, 21.75], [4.312, 4.554, 21.714], [1.267, 8.35, 22.433], [1.244, 0.775, 22.458], [1.235, 4.575, 22.437], [6.734, 8.356, 22.814], [6.719, 0.781, 22.815], [6.732, 4.56, 22.755], [2.649, 6.465, 23.139], [2.662, 10.22, 23.134], [2.622, 2.682, 23.153], [5.32, 6.459, 23.394], [5.321, 10.238, 23.48], [5.349, 2.679, 23.487], [0.25, 6.485, 24.134], [0.257, 10.193, 24.15], [0.212, 2.691, 24.115], [3.449, 8.344, 24.35], [3.397, 0.779, 24.302], [3.431, 4.57, 24.303], [6.443, 8.318, 25.273], [6.552, 0.738, 25.236], [6.507, 4.641, 25.225]]}}], "notes_on_the_results": {"notes": ["the search could add or remove atoms at the chemical potentials given, as if from a reservoir, and the interface energy includes what that gained; had the two crystals been their only source, with pure elements left over, the same cells would give 1.31 J/m², or less if those elements reacted in turn", "the calculated gap is 0.2 to 0.4 eV narrower than the measured one"]}, "run_times": ["structure search with the learned potential PET-MAD (212 atoms): 1,236 s on 16 vCPUs (AMD EPYC).", "r²SCAN relaxation in our DFT code (212 atoms): 426 s on 60 vCPUs (Intel Xeon).", "r²SCAN single point in our DFT code (212 atoms): 1,146 s on 60 vCPUs (Intel Xeon)."]}